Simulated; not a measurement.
{"formula": "VSe4Br", "space_group": "C2/c", "property": "refractive index and optical absorption", "method": {"name": "r²SCAN+rVV10 by independent particles, moved to HSE06's gap, without excitons, local fields, phonons or spin–orbit coupling", "program": "dft", "known_error": "In our tests on 54 crystals with direct gaps over 1.2 eV, it missed the refractive index measured below the gap by 3% on average, while Abbe numbers were about a quarter too high, and absorption near the edge was often only half the measured."}, "notes": ["Local fields would lower the index and the absorption most for light polarised perpendicular to its layers. In our tests on four layered semiconductors, that index less the one within the layers was 0.2 to 0.6 too high, so a large birefringence may be half the real one, and a small one many times too small or of the wrong sign.", "The onsets share the error of HSE06's gap. We have no test on such crystals, and in our tests on other compounds of early transition metals HSE06 was usually wider than the measured gap, mostly an edge of absorption, by 0.4 to 1.0 eV.", "Coordinates of k are in the reciprocal axes of the conventional cell."], "caution": "Some of these results are doubtful; see the notes after them.", "structure": {"cell": {"a": 8.211, "b": 12.36, "c": 6.084, "beta": 111.55}, "sites": [["V", "4e", 0, 0.0013, 0.25], ["Se", "8f", 0.0511, 0.1604, 0.5278], ["Se", "8f", 0.2327, 0.0788, 0.1143], ["Br", "4e", 0, 0.4114, 0.25]], "relaxed_in": "r²SCAN+rVV10", "starting_structure": "a calculated one from the Alexandria database"}, "values": {"refractive_index_at_long_wavelengths": 4.33, "electronic_permittivity": 18.7, "refractive_index_at_589_nm": 3.5, "refractive_index_at_589_nm_by_polarisation": {"at 3° from c": 2.52, "along b": 3.37, "nearly perpendicular to the bc plane": 4.38}, "birefringence_at_long_wavelengths": 2.067, "birefringence_at_589_nm": 1.866, "abbe_number": null, "onset_of_direct_absorption_at_1_per_μm_eV": 0.59, "onset_above_band_gap_eV": 0.09, "onset_of_direct_absorption_at_10_per_μm_eV": 0.69, "direct_absorption_at_589_nm_per_μm": 15, "efficiency_of_an_ideal_solar_cell_0.5_μm_thick_by_direct_absorption_percent": 14.2}, "ground_state": {"method": "r²SCAN+rVV10", "program": "dft", "energy_above_hull_meV_per_atom": 70, "magnetic_order": "none"}, "notes_on_the_results": {"notes": ["Every transition is moved up by 0.15 eV, which makes the least direct gap 0.50 eV, as in HSE06. That is also its band gap.", "The transition across r²SCAN+rVV10's least direct gap, at the zone-boundary point k = (0, 1, 0), is weak: its Kane energy 2|p|²/m is 0.01 eV, as a mean over polarisations. The first transition at that point whose mean Kane energy is 1 eV or more lies 0.18 eV higher.", "Some polarisation reaches 1 per μm at 0.57 eV, and at 0.77 eV all of them do, a spread of 0.20 eV. The first polarisation lies nearly perpendicular to the ab plane and the last along b, 90° apart.", "Up to 8 eV, the mean ε₂, smoothed by 0.1 eV, has peaks of 18 at 0.8 eV, 17 at 3.1 eV and 11 at 4.5 eV.", "Light of 589 nm lies above the direct gap, so the index there is the real part of a complex one, which we haven't tested and which can change fast with the wavelength. The mean index rises by 0.7505 from 656 to 486 nm, for an Abbe number of 3.3, which doesn't count, since the crystal absorbs at or near those wavelengths.", "Sunlight (AM1.5G) offers 66.7 mA/cm² above the band gap of 0.50 eV, of which a film 500 nm thick on a mirror, with no reflection at its front, absorbs 63.4. With only the radiative loss of a perfect absorber with that gap, a film's efficiency would be 14.2%.", "The remaining notes are on the crystal's structure and ground state.", "In r²SCAN+rVV10, a gap as narrow as this crystal's is often half the real one, or less."]}, "run_times": {"this_property": ["HSE06 single point with band energies (12 atoms, 75 k-points, bands at 5 k-points): 1.8 min on 16 vCPUs (Intel Xeon).", "HSE06 single point (12 atoms, 75 k-points): 54 s on 16 vCPUs (Intel Xeon).", "r²SCAN+rVV10 single point with independent-particle optics (12 atoms, 120 k-points, 60-point k-mesh for the optics, 148 bands, k·p interpolation between the k-points): 47 s on 16 vCPUs (Intel Xeon).", "r²SCAN+rVV10 single point with independent-particle optics (12 atoms, 120 k-points, 1 k-point for the optics, 26 empty bands): 17 s on 16 vCPUs (Intel Xeon).", "Together these used 61 vCPU-minutes."]}}